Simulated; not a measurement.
{"formula": "La4PdCu", "space_group": "P4/mcc", "property": "magnetic moments under pressure", "method": {"name": "r²SCAN, from cells of slightly less and more volume with the shape and atoms relaxed, at 0 K", "program": "dft", "known_error": "In our tests of r²SCAN on three strongly magnetic metals, the net moment's fall with pressure was within 12% of the measured one in two of them, but three times too small in YFe₂, and in 29 crystals whose d ln m/d ln V was 1 or more, another meta-GGA found no magnetic order in half, and typically differed by a factor of two in the rest."}, "caution": "The crystal's structure or ground state is in some doubt; see the notes after the results.", "values": {"log_moment_slope_with_log_volume": 1.52, "hydrostatic_bulk_modulus_GPa": 42.4}, "structure": {"cell": {"a": 7.321, "c": 6.52}, "sites": [["La", "8m", 0.177, 0.3232, 0], ["Pd", "2a", 0, 0, 0.25], ["Cu", "2c", 0.5, 0.5, 0.25]], "relaxed_in": "r²SCAN", "starting_structure": "a calculated one from the Alexandria database"}, "ground_state": {"method": "r²SCAN", "program": "dft", "energy_above_hull_meV_per_atom": 59, "magnetic_order": "antiferromagnetic"}, "notes_on_the_results": {"notes": ["With 2% less and more volume (steps of 0.02 in ln V), and the shape and atoms relaxed, in the same magnetic order, the pressure changes by +0.87 and −0.82 GPa, which is a bulk modulus of 42.4 GPa. Each 1% of volume changes a by 0.23% and c by 0.54%.", "The integral of the spin density's size, which is 0.34 μB per atom, changes by −3.44% when squeezed and by +2.66% when stretched, so d ln m/d ln V is 1.52.", "The remaining notes are on the crystal's structure and ground state.", "DFT often gives a metal weak moments that the real one lacks, so this one's may not be real."]}, "run_times": {"this_property": ["r²SCAN relaxation in a fixed cell, 5 runs (12 atoms, 250 k-points, spin-polarised): from 97 s (1 step) to 3.1 min (3 steps) on 16 vCPUs (Intel Xeon), summing to 11 min."]}}